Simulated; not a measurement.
{"formula": "AlOF", "space_group": "Pnma", "property": "orbital make-up of the electronic states", "method": {"name": "r²SCAN, with Löwdin's projections of the states", "program": "our DFT code", "known_error": "In our tests on 61 crystals, our DFT code and VASP agreed within 0.05 eV on a centre and 1 point on a share nine times in ten, but another choice of orbitals often changes a share by 10 to 60% of itself, and typically moves a centre by 0.1 eV, or by 0.3 for an early metal's d and 0.7 for a metal's p."}, "notes": ["Our DFT code projects the states on free atoms' orbitals, made orthogonal by Löwdin's method, and our own script averages over energy, so counts and shares are approximate.", "A shell's centre is the mean energy of the middle 80% of its filled states, over all its element's atoms, and its marks are the means around their 10% and 90% points. Its count includes its share of the bonds, so a formally empty shell has one too.", "What a shell has below the lowest energy that is counted, as in the 2s bands of N, O and F, is left out, so its count can be short.", "Energies are from the valence-band top, and states are counted down to −12 eV. A shell may have gaps between its marks, so its centre is a mean and needn't be a level. Weight in a distant band can pull a mark far out, and the centre too.", "The shares of the highest filled and the lowest empty state are means over any states that are degenerate with them. Those within 0.3 eV can differ, since a flatter band nearby can outweigh that state.", "The remaining notes are on the crystal's structure and ground state.", "The gap in r²SCAN is typically 20 to 30% too narrow, by our tests."], "caution": "Some of these results are doubtful; see the notes after them.", "values": {"filled_shells": {"Al 3p": {"electrons_per_atom": 0.6, "centre_eV": -3.85, "lower_mark_eV": -6.1, "upper_mark_eV": -1.2}, "O 2p": {"electrons_per_atom": 5.2, "centre_eV": -1.97, "lower_mark_eV": -4.8, "upper_mark_eV": -0.4}, "F 2p": {"electrons_per_atom": 5.7, "centre_eV": -4.27, "lower_mark_eV": -6.4, "upper_mark_eV": -2.2}}, "shares_within_0.3_eV_of_the_valence_band_top_percent": {"O 2p": 94, "F 2p": 3, "Al 3p": 1, "the rest": 2}, "shares_within_0.3_eV_of_the_conduction_band_bottom_percent": {"Al 3p": 7, "O 2p": 1, "F 2p": 1, "the rest": 91}, "shares_of_the_highest_filled_state_percent": {"O 2p": 97, "F 2p": 2, "the rest": 1}, "shares_of_the_lowest_empty_state_percent": {"Al 3p": 1, "the rest": 99}}, "structure": {"cell": {"a": 8.994, "b": 8.518, "c": 4.834}, "sites": [["Al", "4c", 0.0735, 0.25, 0.1205], ["Al", "8d", 0.1329, 0.573, 0.4397], ["O", "4c", 0.2644, 0.25, 0.0423], ["O", "8d", 0.0155, 0.0849, 0.3013], ["F", "4c", 0.4781, 0.25, 0.7034], ["F", "8d", 0.2472, 0.5588, 0.1272]], "relaxed_in": "r²SCAN", "starting_structure": "a calculated one from the Materials Project"}, "ground_state": {"method": "r²SCAN", "program": "our DFT code", "energy_above_hull_meV_per_atom": 35, "magnetic_order": "none"}, "notes_on_the_results": {"notes": ["The rest of the states lies in shells that aren't named, such as most elements' outer s, or in no orbital, as between the atoms. At the conduction-band bottom it is so large that the named shells are a poor description."]}, "run_times": {"this_property": ["Our DFT code, r²SCAN single point with density of states (36 atoms, 45 k-points, 588-point k-mesh for the density of states): 48 s on 16 vCPUs (AMD EPYC)."]}}